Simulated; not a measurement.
{"formula": "Sr2MnO4", "space_group": "I4/mmm", "property": "surface energy and band edges", "of": {"face": "(1 0 0)", "termination": "Sr2MnO4, with Sr2MnO4 at 1.89 Å beneath it as cut"}, "method": {"name": "r²SCAN+U (U = 1.7 eV on Mn) on a slab, with HSE06 for the band edges that are marked so", "program": "dft", "known_error": "Magnets with a gap are untested, and on ten faces of other crystals ionisation energies were on average 0.8 eV too low in r²SCAN and 0.4 eV off in HSE06, and up to 1.7 and 1.1 too low. No slab in those tests had a U."}, "notes": ["The slab was started in the crystal's magnetic order, and no other was tried at the face.", "The band edges are the crystal's own, and leave out the face's states in the gap.", "The moments are sizes, for each element's outermost atoms, however deep those lie. Each is within a sphere whose radius is about 0.4 of its atom's shortest bond, so a change in that bond at the face changes the value by that alone.", "The cut breaks 25.3 Sr–O (2.62 to 2.68 Å) and 4.2 Mn–O (1.89 Å) bonds per nm², for the two new faces together.", "With a U, the d or f electrons at a face may have several states, and no other was sought.", "The slab is bare and stoichiometric. A learned potential (PET-OMat) chose its cut and starting positions, from which r²SCAN+U relaxed it, with its middle held. A reconstruction may have been missed.", "The remaining notes are on the crystal's structure and ground state.", "In our tests on oxides, the gap in r²SCAN with a U missed measured ones by 0.5 eV on average, and was about as often too wide as too narrow.", "r²SCAN+U can choose the wrong magnetic order, or give one to a crystal that really has none."], "structure": {"cell": {"a": 3.789, "c": 12.494}, "sites": [["Sr", "4e", 0, 0, 0.3557], ["Mn", "2a", 0, 0, 0], ["O", "4c", 0, 0.5, 0], ["O", "4e", 0, 0, 0.1554]], "relaxed_in": "r²SCAN+U (U = 1.7 eV on Mn)", "starting_structure": "a measured one from the Crystallography Open Database", "slab": {"atoms": 126, "thickness_A": 17.0, "surface_cell": {"a": 7.58, "b": 12.49, "gamma": 90.0}}}, "values": {"surface_energy_J_per_m2": 1.35, "ionisation_energy_eV": 4.47, "electron_affinity_eV": 3.25, "ionisation_energy_hse06_eV": 5.14, "electron_affinity_hse06_eV": 2.77, "gap_at_face_eV": 0.35, "filled_surface_states_above_valence_top_eV": 0.14, "empty_surface_states_below_conduction_bottom_eV": 0.73, "tensile_surface_stress_averaged_over_directions_N_per_m": 2.1, "outer_atoms_move_out_from_slab_middle_A": {"Sr": -0.1, "O": {"least": 0.0, "greatest": 0.26}, "Mn": 0.14}, "moment_within_spheres_of_topmost_atoms_μB": {"Mn": 3.15}, "their_moment_within_spheres_in_the_crystal_μB": {"Mn": 2.55}}, "ground_state": {"method": "r²SCAN+U", "program": "dft", "energy_above_hull_meV_per_atom": 0, "magnetic_order": "antiferromagnetic"}, "run_times": {"this_property": ["The learned potential PET-OMat, first guess at the structure, which DFT may not use (14 atoms): 8 s on 4 vCPUs (AMD EPYC).", "The learned potential PET-OMat, screening and relaxations of candidate slabs, 4 runs: from 54 s (at most 96 atoms, 1 face) to 4.5 min (at most 200 atoms, 4 faces) on 16 vCPUs (AMD EPYC), summing to 9.2 min.", "r²SCAN+U relaxation in a fixed cell, 6 runs (spin-polarised, cell with vacuum): from 11 s (28 atoms, 9 k-points, 4 steps) to 4.3 min (126 atoms, 6 k-points, 8 steps) on 16 vCPUs (AMD EPYC), summing to 8.0 min.", "r²SCAN+U single point, 5 runs (spin-polarised): from 11 s (14 atoms, 4×4×4 k-mesh) to 60 s (28 atoms, 9 k-points, cell with vacuum) on 4 vCPUs (AMD EPYC), summing to 2.3 min.", "r²SCAN+U single point, 7 runs (spin-polarised): from 13 s (14 atoms, 216 k-points) to 2.2 min (126 atoms, 12 k-points, cell with vacuum) on 16 vCPUs (AMD EPYC), summing to 5.8 min.", "r²SCAN+U single point with band energies, 3 runs (spin-polarised, cell with vacuum): from 58 s (42 atoms, 16 k-points, bands at 28 k-points) to 4.4 min (126 atoms, 12 k-points, bands at 14 k-points) on 16 vCPUs (AMD EPYC), summing to 7.3 min.", "r²SCAN+U single point with band energies (14 atoms, 36 k-points, bands at 1 k-point, spin-polarised): 7 s on 4 vCPUs (AMD EPYC).", "HSE06 single point with band energies (14 atoms, 36 k-points, bands at 1 k-point, spin-polarised): 22 s on 16 vCPUs (AMD EPYC).", "HSE06 single point, 2 runs (28 atoms, 9 k-points, spin-polarised, cell with vacuum): 14 min each on 16 vCPUs (AMD EPYC).", "HSE06 single point (84 atoms, 6 k-points, spin-polarised, cell with vacuum): 4.0 h on 32 vCPUs (AMD EPYC).", "Together these used 142 vCPU-hours.", "These runs were for 3 cuts of its faces together."]}}